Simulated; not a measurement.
{"formula": "Tl3InO3", "space_group": "P2_1/m", "property": "band gap", "method": {"name": "HSE06, without phonons or spin–orbit coupling, but for the values that name the coupling", "program": "dft", "known_error": "In our tests on 150 semiconductors to which it gave 1 to 4 eV, HSE06 missed the measured gap by 0.3 eV on average, and was up to about 1 eV too narrow in ionic ones."}, "notes": ["HSE06's band edges were sought on its k-mesh, at points where the ground state's bands lie at or near their edges, and where its own levels pointed to a narrower gap. So a place that symmetry doesn't fix is usually taken from those bands, and is only rough.", "The change that spin–orbit coupling makes to the gap is from HSE06 made self-consistent with it.", "In our tests on 16 gaps under 4 eV, HSE06 with the coupling was 0.2 eV narrower than measured on average, and it can be 1 eV narrower in an ionic crystal.", "Coordinates of k are in the reciprocal axes of the conventional cell."], "caution": "The crystal's structure or ground state is in some doubt; see the notes after the results.", "values": {"band_gap_eV": 1.39, "gap_type": "indirect", "valence_top_at": "near k = (0.5, 0.47, 0)", "conduction_bottom_at": "near k = (0, 0.48, 0)", "least_direct_gap_eV": 1.96, "least_direct_gap_at": "near k = (0, 0.48, 0)", "band_gap_with_spin_orbit_eV": 1.28, "least_direct_gap_with_spin_orbit_eV": 1.86}, "structure": {"cell": {"a": 7.548, "b": 3.365, "c": 10.286, "beta": 91.41}, "sites": [["Tl", "2e", 0.1193, 0.25, 0.3588], ["Tl", "2e", 0.6237, 0.25, 0.8693], ["Tl", "2e", 0.6528, 0.25, 0.3566], ["In", "2e", 0.1186, 0.25, 0.894], ["O", "2e", 0.1112, 0.25, 0.6857], ["O", "2e", 0.0797, 0.25, 0.1045], ["O", "2e", 0.6926, 0.25, 0.0969]], "relaxed_in": "r²SCAN+rVV10", "starting_structure": "a calculated one from the Alexandria database"}, "ground_state": {"method": "r²SCAN+rVV10", "program": "dft", "energy_above_hull_meV_per_atom": 0, "band_gap_eV": 1.15, "band_gap_with_spin_orbit_eV": 1.04, "magnetic_order": "none"}, "notes_on_the_results": {"notes": ["The remaining notes are on the crystal's structure and ground state.", "The crystal's relaxation moved far from the starting structure."]}, "run_times": {"this_property": ["HSE06 single point with band energies, 2 runs (14 atoms): 13 s (18 k-points, bands at 3 k-points) and 40 s (72 k-points, bands at 5 k-points) on 16 vCPUs (Intel Xeon).", "HSE06 single point with band energies, 2 runs (14 atoms): 14 s (18 k-points, bands at 2 k-points) and 83 s (72 k-points, bands at 3 k-points) on 16 vCPUs (Intel Xeon).", "HSE06+SOC single point with band energies (14 atoms, 18 k-points, bands at 2 k-points): 2.9 min on 16 vCPUs (Intel Xeon).", "Together these used 86 vCPU-minutes."]}}